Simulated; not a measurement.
{"property": "adsorption energy", "adsorbate": "EtNH2", "adsorbate_name": "ethylamine", "adsorbate_formula": "C2H7N", "surface": "Ru(0001), with a quarter layer of O in hcp hollows (2×2)", "series": ["Adsorption of ammonia and the primary amines, RNH2, on Ru(0001), with a quarter layer of O in hcp hollows (2×2), changing the group R", "Adsorption of ethyl compounds, EtX, on Ru(0001), with a quarter layer of O in hcp hollows (2×2), changing the head group X", "Adsorption of EtNH2 on the metals, nitrides and oxides that meet in selective deposition, changing the surface", "Adsorption of EtNH2 on Ru(0001), changing how the surface is ended"], "definition": "The energy of the slab with one adsorbate, less those of the relaxed clean slab and the free adsorbate, so that a negative one means binding. It has no zero-point, thermal or spin–orbit term.", "method": "Plane-wave PAW DFT, with a dipole correction and Gaussian smearing of 0.2 eV, extrapolated to none. r²SCAN+rVV10 relaxed the slabs at a cutoff of 570 eV with a shifted 2×2 mesh, and their energies are single points with a shifted 3×3 mesh. rev-vdW-DF2 and vdW-DF2 each relaxed the lowest structure and its references again, with no search of its own (so a looser form may be lower in it) and with the slab scaled to its own lattice, at 510 eV (570 for vdW-DF2). The free adsorbate is in a box, at Γ with 0.01 eV of smearing, relaxed from a conformer that the learned potential OrbMol chose. The DFT code's cutoffs are the middle of a smooth edge, and its single points have its search for lower electronic states. The slab's runs have no spin.", "slab": "The slab was cut from the bulk crystal, with 4 atomic layers. The lowest 2 are held at the bulk's places. Its cell has 64 Ru and 4 O, and one adsorbate on one side, which is 0.99 per nm².", "search": "The learned potential PET-MAD with D3 and another learned potential proposed poses from 240 starts and 48 further moves. DFT took a few steps in 10 trials, and went on to relax 5. The search was for the whole molecule, and didn't look for its reactions, whose products may lie much lower. Starts were put in contact, so a barrier may lie between the gas and a structure here.", "known_errors": "This sort of face wasn't checked against measurements. On others r²SCAN+rVV10 mostly bound small adsorbates too strongly, with mean errors of 23% for atoms, radicals and CO on bare metals, 31% for other molecules there and 41% on bare conducting compounds. Against the RPA on its own structures, on Cu, Ru, Mo and TiN, r²SCAN+rVV10 bound molecules more strongly by 0.42 eV on average (44%, in 38 cases), and atoms and radicals by 0.45 eV (12%, in 17). rev-vdW-DF2 did so by 21% and 13%. In 70 random cases, two searches that were at least as thorough as this one differed by over 0.05 eV in five (by up to 1.2 eV, or about 50%), and in a sixth only one of them found a minimum with the molecule whole. So a lower structure is missed in a few per cent or more. In 25 cases, 1.3 to 2 times the area moved the energy by 0.02 eV on average (1%), and 0.19 at most. On ten metallic faces two more held layers moved CO's and O's energies by 0.06 eV on average (2%), and by 0.13 at most.", "adsorption_energy_eV": {"r²SCAN+rVV10": -1.83, "rev-vdW-DF2": -1.67, "vdW-DF2": -1.34}, "agreement": "The 3 functionals agree on the sign. They span 0.49 eV, or 27% of r²SCAN+rVV10's value.", "log10_of_the_desorption_rate_per_s": {"about": "Only an estimate, which takes the binding energy for the barrier. Its prefactor of 1e16 per second is assumed, and could be off by two or three powers of ten. Each 0.1 eV of error in the energy is about another, and r²SCAN+rVV10 mostly binds too strongly, so the true rate is probably higher, and may lie outside the range. A reaction may come first.", "150 °C": {"r²SCAN+rVV10": -6, "range_over_the_functionals": [-6, 0]}, "300 °C": {"r²SCAN+rVV10": 0, "range_over_the_functionals": [0, 4]}}, "in_r²SCAN+rVV10": {"geometry": {"about": "A bond here is a distance within 0.4 Å of the sum of two covalent radii, or 0.3 Å with H.", "binding": "Its N is bonded to 1 Ru of the surface.", "bonds_to_the_surface": {"adsorbate N (which had bonds to 1 C and 2 H) to surface Ru": {"ang": [2.2], "bond_index_ICOBI": [0.36]}}, "height_of_its_lowest_N_over_the_outermost_O_ang": 1.01, "its_most_changed_bonds_free_and_adsorbed_ang": {"C–N": [[1.464, 1.482]], "C–H": [[1.101, 1.091], [1.09, 1.092], [1.093, 1.091], [1.093, 1.092]]}, "angles_free_and_adsorbed_deg": {"at its bonded N": [[106.4, 109.8, 110.5], [106.2, 108.6, 108.7]]}, "largest_move_in_the_slab_but_for_H_ang": {"Ru": 0.06}, "shortest_distance_to_its_periodic_images_ang": 7.95}, "parts_of_the_energy_eV": {"straining_the_slab": 0.06, "straining_the_adsorbate": 0.03, "joining_the_two_in_those_shapes": -1.92}, "rVV10's_term_within_the_whole_eV": -0.35, "bader_charges_e": {"net_on_the_adsorbate's_atoms": 0.17, "at_its_closest_bonds_before_and_after": {"adsorbate N (which had bonds to 1 C and 2 H)": [-1.04, -1.07], "surface Ru": [-0.01, 0.15]}}, "dipole_of_the_free_adsorbate_debye": 1.26, "work_function_clean_and_covered_eV": [5.29, 4.26], "d_band_centre_of_the_clean_site_from_the_fermi_level_eV": {"Ru": -1.64}, "other_relaxed_structures": [{"binding": "Its N is bonded to 1 Ru of the surface. It donates 1 hydrogen bond.", "closest_bonds": ["adsorbate N (which had bonds to 1 C and 2 H) to surface Ru, 2.22 Å"], "energy_from_the_same_zero_eV": -1.8}, {"binding": "1 of its H is bonded to 1 Ru of the surface.", "closest_bonds": ["adsorbate H (which had bonds to 1 C) to surface Ru, 1.86 Å"], "energy_from_the_same_zero_eV": -0.95}], "structure": {"about": "In Å, from the slab's nearest atom, with z along the outward normal.", "cell_ang": [[10.788, 0.0, 0.0], [-5.394, 9.343, 0.0], [0.0, 0.0, 28.0]], "adsorbate": ["C 0.32 -0.26 4.58", "C 0.75 -0.48 3.14", "N -0.22 0.12 2.19", "H -0.65 -0.71 4.77", "H 1.05 -0.70 5.26", "H 0.25 0.81 4.81", "H 1.72 -0.03 2.94", "H 0.83 -1.54 2.91", "H -0.30 1.12 2.38", "H -1.14 -0.28 2.37"], "nearest_atoms_of_the_slab": ["Ru 0.00 0.00 0.00", "O -2.67 -1.55 1.18", "O 0.01 3.08 1.18", "O 2.73 -1.57 1.16", "Ru -2.71 0.08 0.01", "Ru -1.43 2.30 0.01", "Ru 1.29 -2.39 0.03", "Ru 2.72 0.08 0.03", "Ru 1.45 2.29 0.03", "Ru -1.26 -2.40 0.03"]}}, "as_the_other_functionals_relaxed_it": {"rev-vdW-DF2": {"lattice_longer_by_percent": 0.5, "bond_from_its_N_to_Ru_ang": 2.21}, "vdW-DF2": {"lattice_longer_by_percent": 3.6, "bond_from_its_N_to_Ru_ang": 2.31}}, "orbital_levels_from_the_vacuum_eV": {"about": "An empty level within 1.2 eV of the vacuum is left out.", "r²SCAN+rVV10": {"free_adsorbate": {"highest_filled": -5.68}}}, "runs_below": "They are those on the slab with its adsorbate, and any that ran out of memory. The references' had like inputs, and are left out with their warnings. The first steps were stopped after six on purpose, which the DFT code can call a failure.", "run_times": ["relaxations with a learned potential, and not DFT (78 atoms): 37 s on one shared H100.", "search for poses with the learned potential PET-MAD-S 1.6.0 and D3 (78 atoms): 767 s on 16 vCPUs (AMD EPYC).", "r²SCAN+rVV10 first steps from several poses in the DFT code, 3 runs (78 atoms): 309 to 1,660 s each on 8 vCPUs (AMD EPYC, Intel Xeon).", "r²SCAN+rVV10 relaxation, 3 runs (78 atoms): 173 to 1,402 s each on 8 vCPUs (AMD EPYC, Intel Xeon).", "r²SCAN+rVV10 single point, 3 runs (78 atoms): 404 to 1,000 s each on 8 vCPUs (AMD EPYC, Intel Xeon).", "rev-vdW-DF2 relaxation (78 atoms): 166 s on 8 vCPUs (AMD EPYC).", "rev-vdW-DF2 single point (78 atoms): 174 s on 8 vCPUs (Intel Xeon).", "vdW-DF2 relaxation (78 atoms): 791 s on 8 vCPUs (Intel Xeon).", "vdW-DF2 single point (78 atoms): 246 s on 8 vCPUs (Intel Xeon)."]}